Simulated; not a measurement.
{"formula": "GeO2", "space_group": "P4_2/mnm", "property": "relaxed structure and ground state", "method": {"name": "BEEF-vdW", "program": "VASP 6.6.1", "in_general": "The crystal is relaxed with density functional theory in VASP, a plane-wave PAW code, using BEEF-vdW, a nonlocal van der Waals functional that was trained on molecules, solids and surfaces, with spin. DFT starts from a learned potential's guess (PET-MAD or PET-OMat) where that lies near the starting structure, and from the starting structure too where the guess goes far. A few collinear magnetic orders are tried wherever a moment survives, and the relaxation keeps the starting symmetry unless such an order lowers it. All this is at 0 K, for perfectly ordered crystals, without zero-point energy, spin–orbit coupling or a Hubbard U. VASP gives the energies, forces and stresses, and our own optimiser moves the atoms and the cell, with the stress corrected for the finite cutoff."}, "values": {"volume_Å3_per_atom": 9.79, "density_g_per_cm3": 5.91, "formation_energy_eV_per_atom": -1.555, "band_gap_eV": 1.21, "least_direct_gap_eV": 1.21, "magnetic_order": "none"}, "structure": {"cell": {"a": 4.493, "c": 2.91}, "sites": [["Ge", "2a", 0, 0, 0], ["O", "4f", 0.3073, 0.3073, 0]], "relaxed_in": "BEEF-vdW", "starting_structure": "a measured one from the Crystallography Open Database", "before_relaxation": {"space_group": "P4_2/mnm", "cell": {"a": 4.397, "c": 2.863}, "sites": [["Ge", "2a", 0, 0, 0], ["O", "4f", 0.3063, 0.3063, 0]]}}, "measured": ["Measured at an unlisted temperature: a = 4.397 Å and c = 2.863 Å (Haines et al., Physics and Chemistry of Minerals, 2000; COD 9006849). The relaxed volume is 6.1% larger. In the measured cell, the relaxed fractional coordinates put every atom within 0.01 Å of its measured place."], "notes_on_the_results": {"notes": ["Relaxed GeO₂: space group P4_2/mnm, 6 atoms in the primitive cell, 9.79 Å³ per atom, 5.91 g/cm³", "Neighbours: Ge has 6 O (4 at 1.90 and 2 at 1.95 Å) [GeO₆ octahedron, angles 80 to 100°]. O has 3 Ge (2 at 1.90 and 1 at 1.95 Å). The shortest Ge–Ge distance is 2.91 Å.", "Formation energy: −1.555 eV per atom, from Ge (space group Fd-3m) and O₂ molecules.", "Magnetism: no moments survive from a start with parallel spins.", "Band gap (BEEF-vdW): 1.21 eV, direct, at Γ."]}, "run_times": {"this_calculation": ["VASP, BEEF-vdW single point, 2 runs (6 atoms): 24 s (72 k-points, spin-polarised, light settings) and 31 s (320 k-points) on 16 vCPUs.", "The learned potential PET-OMat, finite-difference Hessian to precondition DFT's relaxation (6 atoms): 13 s on 4 vCPUs (AMD EPYC).", "VASP, BEEF-vdW relaxation (6 atoms, 72 k-points, 3 steps): 61 s on 16 vCPUs (AMD EPYC).", "VASP, BEEF-vdW single point with band energies (6 atoms, 144 k-points, bands at 121 k-points): 34 s on 16 vCPUs (Intel Xeon).", "Together these used 41 vCPU-minutes."]}}